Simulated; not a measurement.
{"formula": "La2NiGeO6", "space_group": "P2_1/c", "property": "infrared spectrum", "method": {"name": "r²SCAN+U (U = 2.4 eV on Ni), from the harmonic vibrations at Γ and the Born charges, with those charges from Berry phases, and with the electronic permittivity in HSE06", "program": "dft", "known_error": "In our tests of r²SCAN on 200 measured infrared and Raman lines of 41 crystals, half of the frequencies were within 1.6% and nine in ten within 7%, soft ones worst, but no intensity was compared with a measurement; none of those tests was on a magnet."}, "notes": ["In our tests HSE06's electronic permittivity was 5% below the measured one in MnO, and 7 to 25% below PBEsol+U's in four oxides.", "By symmetry, the optical modes are 12Ag + 12Bg, seen in Raman spectra alone; and 17Au + 16Bu, seen in infrared spectra alone.", "Only a few kinds of bond are examined in naming a mode's motion, so it may also stretch others.", "The magnetic order has less symmetry than the atoms, and the modes are averaged over its domains, so any splitting that it causes is left out.", "The lines are at their harmonic, transverse frequencies. Stability away from Γ wasn't calculated. Intensities are areas, averaged over directions and for a mole of the formula as it's written. A relative one has the largest as 100, and is null where symmetry forbids the line. Brackets give the direction of the field that is absorbed. Only the main shares of the kinetic energy are given.", "The remaining notes are on the crystal's structure and ground state.", "In our tests on oxides of divalent Mn or Ni, the gap in r²SCAN with a U was mostly too narrow, by up to 1.8 eV.", "r²SCAN+U can choose the wrong magnetic order, or give one to a crystal that really has none."], "caution": "Some of these results are doubtful; see the notes after them.", "values": {"infrared_active_lines": 33, "strongest_line_cm-1": 379, "its_intensity_km_per_mol": 1123, "total_intensity_km_per_mol": 8461, "highest_polar_longitudinal_frequency_cm-1": 676, "lines": [{"frequency_cm-1": 69, "symmetry": "Ag", "relative_intensity": null, "raman_active": true, "kinetic_energy": "La 79%, O 21%"}, {"frequency_cm-1": 84, "symmetry": "Au (∥ b)", "relative_intensity": 0, "raman_active": false, "kinetic_energy": "La 93%"}, {"frequency_cm-1": 100, "symmetry": "Bg", "relative_intensity": null, "raman_active": true, "kinetic_energy": "La 89%"}, {"frequency_cm-1": 116, "symmetry": "Bg", "relative_intensity": null, "raman_active": true, "kinetic_energy": "O 85%, La 15%"}, {"frequency_cm-1": 119, "symmetry": "Bu (⊥ b)", "relative_intensity": 0, "raman_active": false, "kinetic_energy": "La 86%"}, {"frequency_cm-1": 128, "symmetry": "Au (∥ b)", "relative_intensity": 8, "raman_active": false, "kinetic_energy": "La 77%"}, {"frequency_cm-1": 131, "symmetry": "Bg", "relative_intensity": null, "raman_active": true, "kinetic_energy": "La 59%, O 41%"}, {"frequency_cm-1": 136, "symmetry": "Ag", "relative_intensity": null, "raman_active": true, "kinetic_energy": "La 67%, O 33%"}, {"frequency_cm-1": 141, "symmetry": "Ag", "relative_intensity": null, "raman_active": true, "kinetic_energy": "La 98%"}, {"frequency_cm-1": 154, "symmetry": "Bg", "relative_intensity": null, "raman_active": true, "kinetic_energy": "O 57%, La 43%"}, {"frequency_cm-1": 154, "symmetry": "Au (∥ b)", "relative_intensity": 48, "raman_active": false, "kinetic_energy": "La 45%, O 24%, Ge 17%"}, {"frequency_cm-1": 161, "symmetry": "Bu (⊥ b)", "relative_intensity": 43, "raman_active": false, "kinetic_energy": "La 43%, O 21%, Ni 19%"}, {"frequency_cm-1": 166, "symmetry": "Bu (⊥ b)", "relative_intensity": 17, "raman_active": false, "kinetic_energy": "Ge 31%, O 28%, Ni 26%"}, {"frequency_cm-1": 170, "symmetry": "Bu (⊥ b)", "relative_intensity": 28, "raman_active": false, "kinetic_energy": "La 29%, Ni 28%, O 24%"}, {"frequency_cm-1": 171, "symmetry": "Au (∥ b)", "relative_intensity": 0, "raman_active": false, "kinetic_energy": "Ni 44%, Ge 25%, O 23%"}, {"frequency_cm-1": 174, "symmetry": "Bg", "relative_intensity": null, "raman_active": true, "kinetic_energy": "La 78%, O 22%"}, {"frequency_cm-1": 178, "symmetry": "Ag", "relative_intensity": null, "raman_active": true, "kinetic_energy": "La 52%, O 48%"}, {"frequency_cm-1": 204, "symmetry": "Au (∥ b)", "relative_intensity": 0, "raman_active": false, "kinetic_energy": "Ni 62%, Ge 30%"}, {"frequency_cm-1": 229, "symmetry": "Ag", "relative_intensity": null, "raman_active": true, "kinetic_energy": "O 99%"}, {"frequency_cm-1": 237, "symmetry": "Bu (⊥ b)", "relative_intensity": 0, "raman_active": false, "kinetic_energy": "O 44%, Ni 41%"}, {"frequency_cm-1": 239, "symmetry": "Au (∥ b)", "relative_intensity": 3, "raman_active": false, "kinetic_energy": "Ge 42%, Ni 31%, O 27%"}, {"frequency_cm-1": 254, "symmetry": "Au (∥ b)", "relative_intensity": 43, "raman_active": false, "kinetic_energy": "Ni 54%, O 44%"}, {"frequency_cm-1": 261, "symmetry": "Bu (⊥ b)", "relative_intensity": 52, "raman_active": false, "kinetic_energy": "Ni 64%, O 29%"}, {"frequency_cm-1": 266, "symmetry": "Bu (⊥ b)", "relative_intensity": 47, "raman_active": false, "kinetic_energy": "Ni 60%, O 30%"}, {"frequency_cm-1": 267, "symmetry": "Au (∥ b)", "relative_intensity": 0, "raman_active": false, "kinetic_energy": "O 43%, Ni 42%"}, {"frequency_cm-1": 277, "symmetry": "Ag", "relative_intensity": null, "raman_active": true, "kinetic_energy": "O 98%"}, {"frequency_cm-1": 281, "symmetry": "Au (∥ b)", "relative_intensity": 8, "raman_active": false, "kinetic_energy": "O 76%"}, {"frequency_cm-1": 301, "symmetry": "Au (∥ b)", "relative_intensity": 0, "raman_active": false, "kinetic_energy": "O 64%, Ge 19%"}, {"frequency_cm-1": 308, "symmetry": "Bg", "relative_intensity": null, "raman_active": true, "kinetic_energy": "O 88%"}, {"frequency_cm-1": 314, "symmetry": "Bu (⊥ b)", "relative_intensity": 0, "raman_active": false, "kinetic_energy": "O 76%"}, {"frequency_cm-1": 321, "symmetry": "Bu (⊥ b)", "relative_intensity": 8, "raman_active": false, "kinetic_energy": "O 64%, Ge 28%"}, {"frequency_cm-1": 346, "symmetry": "Au (∥ b)", "relative_intensity": 59, "raman_active": false, "kinetic_energy": "O 48%, Ge 47%"}, {"frequency_cm-1": 349, "symmetry": "Bu (⊥ b)", "relative_intensity": 70, "raman_active": false, "kinetic_energy": "Ge 46%, O 44%"}, {"frequency_cm-1": 360, "symmetry": "Au (∥ b)", "relative_intensity": 33, "raman_active": false, "kinetic_energy": "O 73%, Ge 25%"}, {"frequency_cm-1": 362, "symmetry": "Ag", "relative_intensity": null, "raman_active": true, "kinetic_energy": "O 100%"}, {"frequency_cm-1": 371, "symmetry": "Bu (⊥ b)", "relative_intensity": 89, "raman_active": false, "kinetic_energy": "O 60%, Ge 37%"}, {"frequency_cm-1": 379, "symmetry": "Bu (⊥ b)", "relative_intensity": 100, "raman_active": false, "kinetic_energy": "O 68%, Ge 29%"}, {"frequency_cm-1": 396, "symmetry": "Bg", "relative_intensity": null, "raman_active": true, "kinetic_energy": "O 99%"}, {"frequency_cm-1": 420, "symmetry": "Bg", "relative_intensity": null, "raman_active": true, "kinetic_energy": "O 99%"}, {"frequency_cm-1": 423, "symmetry": "Au (∥ b)", "relative_intensity": 3, "raman_active": false, "kinetic_energy": "O 73%, Ge 21%"}, {"frequency_cm-1": 423, "symmetry": "Bu (⊥ b)", "relative_intensity": 2, "raman_active": false, "kinetic_energy": "O 85%"}, {"frequency_cm-1": 434, "symmetry": "Ag", "relative_intensity": null, "raman_active": true, "kinetic_energy": "O 100%"}, {"frequency_cm-1": 447, "symmetry": "Ag", "relative_intensity": null, "raman_active": true, "kinetic_energy": "O 100%"}, {"frequency_cm-1": 462, "symmetry": "Bg", "relative_intensity": null, "raman_active": true, "kinetic_energy": "O 100%", "motion": "stretches Ge–O"}, {"frequency_cm-1": 462, "symmetry": "Ag", "relative_intensity": null, "raman_active": true, "kinetic_energy": "O 100%", "motion": "stretches Ge–O"}, {"frequency_cm-1": 469, "symmetry": "Ag", "relative_intensity": null, "raman_active": true, "kinetic_energy": "O 100%", "motion": "stretches Ge–O"}, {"frequency_cm-1": 509, "symmetry": "Bg", "relative_intensity": null, "raman_active": true, "kinetic_energy": "O 100%"}, {"frequency_cm-1": 517, "symmetry": "Au (∥ b)", "relative_intensity": 4, "raman_active": false, "kinetic_energy": "O 81%, Ge 15%"}, {"frequency_cm-1": 564, "symmetry": "Au (∥ b)", "relative_intensity": 1, "raman_active": false, "kinetic_energy": "O 95%", "motion": "stretches Ge–O"}, {"frequency_cm-1": 569, "symmetry": "Bu (⊥ b)", "relative_intensity": 3, "raman_active": false, "kinetic_energy": "O 95%", "motion": "stretches Ge–O"}, {"frequency_cm-1": 575, "symmetry": "Au (∥ b)", "relative_intensity": 33, "raman_active": false, "kinetic_energy": "O 95%", "motion": "stretches Ge–O"}, {"frequency_cm-1": 583, "symmetry": "Bu (⊥ b)", "relative_intensity": 25, "raman_active": false, "kinetic_energy": "O 96%", "motion": "stretches Ge–O"}, {"frequency_cm-1": 594, "symmetry": "Au (∥ b)", "relative_intensity": 0, "raman_active": false, "kinetic_energy": "O 95%", "motion": "stretches Ge–O"}, {"frequency_cm-1": 605, "symmetry": "Bu (⊥ b)", "relative_intensity": 22, "raman_active": false, "kinetic_energy": "O 96%", "motion": "stretches Ge–O"}, {"frequency_cm-1": 621, "symmetry": "Bg", "relative_intensity": null, "raman_active": true, "kinetic_energy": "O 98%", "motion": "stretches Ge–O"}, {"frequency_cm-1": 687, "symmetry": "Bg", "relative_intensity": null, "raman_active": true, "kinetic_energy": "O 100%", "motion": "stretches Ge–O"}, {"frequency_cm-1": 705, "symmetry": "Ag", "relative_intensity": null, "raman_active": true, "kinetic_energy": "O 100%", "motion": "stretches Ge–O"}]}, "structure": {"cell": {"a": 5.525, "b": 5.492, "c": 9.522, "beta": 125.26}, "sites": [["La", "4e", 0.2553, 0.023, 0.75], ["Ni", "2a", 0, 0, 0], ["Ge", "2d", 0.5, 0, 0.5], ["O", "4e", 0.1907, 0.0092, 0.2611], ["O", "4e", 0.2741, 0.7149, 0.0375], ["O", "4e", 0.3256, 0.2335, 0.0381]], "relaxed_in": "r²SCAN+U (U = 2.4 eV on Ni)", "starting_structure": "a calculated one from the Alexandria database"}, "ground_state": {"method": "r²SCAN+U", "program": "dft", "energy_above_hull_meV_per_atom": 0, "magnetic_order": "antiferromagnetic"}, "notes_on_the_results": {"notes": ["The second strongest line, at 371 cm⁻¹, is 89% as strong as the strongest, so a small error could make them change places.", "The Born charges, as means over directions and each element's atoms, are 4.32 for La, 2.08 for Ni, 4.12 for Ge and −2.47 for O."]}, "run_times": {"this_property": ["r²SCAN+U finite-difference Γ-point phonons with their ground state (40 atoms, 24 k-points, spin-polarised): 46 min on 16 vCPUs (Intel Xeon).", "r²SCAN+U single point with Berry-phase polarisation, 61 runs (40 atoms, 3×3×3 k-mesh, spin-polarised): 23 to 98 s each on 16 vCPUs, summing to 53 min.", "HSE06 single point (40 atoms, 8 k-points, spin-polarised): 1.7 min on 16 vCPUs (Intel Xeon).", "HSE06 DFPT permittivity and Born charges with their ground state (40 atoms, 8 k-points, further k-points of its own for the field's response, spin-polarised): 17 min on 32 vCPUs (Intel Xeon).", "Together these used 36 vCPU-hours."]}}